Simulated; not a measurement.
{"formula": "Y2Pd5Si2", "space_group": "P4/mmm", "property": "surface energy and work function", "of": {"face": "(1 0 0)", "terminations": ["Y2Pd2, with Pd3Si2 at 2.07 Å beneath it as cut", "Pd3Si2, with Y2Pd2 at 2.07 Å beneath it as cut"]}, "method": {"name": "r²SCAN on a slab", "program": "dft", "known_error": "In our r²SCAN tests, work functions were 0.2 eV too low on average and up to 0.7 (37 faces of 16 crystals), and five elements' mean surface energies within 21% of measurement; compounds' are untested."}, "notes": ["The surface stress is rough: in our test on one face of a metal, it went from 0.8 to 1.9 N/m with the mesh and the thickness.", "The slab's two sides differ, so its energy and stress are their means, and any pair of numbers is in the order of the terminations.", "The slab is bare and stoichiometric. A learned potential (PET-OMat) chose its cut and starting positions, from which r²SCAN relaxed it, with its middle held. A reconstruction may have been missed, and no other thickness was tried."], "values": {"mean_surface_energy_J_per_m2": 1.74, "work_function_eV": [3.66, 4.88], "mean_tensile_surface_stress_averaged_over_directions_N_per_m": 1.6, "outer_atoms_move_out_from_slab_middle_A": [{"Y": {"least": -0.13, "greatest": 0.04}, "Pd": -0.06}, {"Pd": -0.1, "Si": 0.06}]}, "structure": {"cell": {"a": 4.137, "c": 8.971}, "sites": [["Y", "1a", 0, 0, 0], ["Y", "1b", 0, 0, 0.5], ["Pd", "1c", 0.5, 0.5, 0], ["Pd", "4i", 0, 0.5, 0.2311], ["Si", "2h", 0.5, 0.5, 0.3697]], "relaxed_in": "r²SCAN", "starting_structure": "a calculated one from the Alexandria database", "slab": {"atoms": 27, "thickness_A": 12.4, "surface_cell": {"a": 4.14, "b": 8.97, "gamma": 90.0}}}, "ground_state": {"method": "r²SCAN", "program": "dft", "energy_above_hull_meV_per_atom": 0, "magnetic_order": "none"}, "notes_on_the_results": {"notes": ["The cut breaks 16.2 Pd–Pd (2.93 Å), 16.2 Y–Pd (2.93 to 3.18 Å), 10.8 Y–Si (3.15 Å) and 5.4 Pd–Si (2.41 Å) bonds per nm², for the two new faces together."]}, "run_times": {"this_property": ["The learned potential PET-OMat, first guess at the structure, which DFT may not use (9 atoms): 9 s on 4 vCPUs (AMD EPYC).", "The learned potential PET-OMat, screening and relaxations of candidate slabs, 4 runs (at most 112 atoms): from 29 s (1 face) to 3.5 min (12 faces) on 16 vCPUs (AMD EPYC), summing to 5.9 min.", "r²SCAN relaxation in a fixed cell, 6 runs (cell with vacuum): from 15 s (18 atoms, 81 k-points, 4 steps) to 3.9 min (54 atoms, 18 k-points, 5 steps) on 16 vCPUs (Intel Xeon), summing to 9.6 min.", "r²SCAN single point, 12 runs: from 13 s (9 atoms, 1,512 k-points) to 3.0 min (54 atoms, 42 k-points, cell with vacuum) on 16 vCPUs, summing to 13 min.", "Together these used 7.7 vCPU-hours.", "These runs were for 6 cuts of its faces together."]}}